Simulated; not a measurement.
{"formula": "SrCaAl", "space_group": "Pnma", "property": "altermagnetism and spin splitting", "method": {"name": "r²SCAN", "program": "dft", "known_error": "Its classing of a given order agreed with a second analysis for all 137 antiferromagnets in our tests, so it is as sure as the calculated order and structure."}, "caution": "Some of these results are doubtful; see the notes after them.", "values": {"is_altermagnet": false, "largest_spin_moment_within_a_sphere_μB": 0.16, "best_other_order_less_best_altermagnet_meV_per_magnetic_atom": null}, "structure": {"cell": {"a": 8.024, "b": 5.243, "c": 9.971}, "sites": [["Sr", "4c", 0.0281, 0.25, 0.186], ["Ca", "4c", 0.154, 0.25, 0.5655], ["Al", "4c", 0.2553, 0.25, 0.8829]], "relaxed_in": "r²SCAN", "starting_structure": "a calculated one from the Alexandria database"}, "ground_state": {"method": "r²SCAN", "program": "dft", "energy_above_hull_meV_per_atom": 48, "magnetic_order": "antiferromagnetic"}, "notes_on_the_results": {"notes": ["In the calculated order, spins are parallel out to 5.24 Å, and opposed in all of the Al–Al pairs at 5.27 Å and in all at 5.40 Å. The real crystal's pattern can be another.", "It isn't an altermagnet, since an inversion takes one spin's atoms to the other's, which makes the two spins' bands the same at every k-point. Of the orders that were searched, the best altermagnet lies within 4 meV per Al of it, which is too close to rank. That compares the best order of each sort on the structure and k-points of the search's rougher runs, and so leaves out what each gains by relaxing.", "The remaining notes are on the crystal's structure and ground state.", "DFT often gives a metal weak moments that the real one lacks, so this one's may not be real."]}}